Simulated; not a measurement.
{"formula": "SrAs2O6", "space_group": "P-31m", "property": "point defect", "of": {"defect": "Si on As's site"}, "method": {"name": "HSE06 supercell at one k-point, with the atoms held where r²SCAN left them after a search in PBEsol, and corrected for its size", "program": "VASP 6.6.1, with our DFT code for the band gap and the permittivities, and pydefect 0.10.1 for the correction", "known_error": "Only two deep acceptors' levels were checked, which were 0.06 and 0.13 eV deeper than measured; it binds localised holes less deeply than our study in r²SCAN, by up to 2 eV in the widest gaps."}, "notes": ["Charges from +3 to −1 were calculated, in a supercell of 72 atoms whose images lie 9.7 Å apart. There, at one mean-value k-point, away from Γ, VASP relaxed 15 defect structures with PBEsol, and then, with r²SCAN, the best at each charge that the defect held. A relaxation stops, often at its first step in the second functional, once it is predicted to gain under 4 meV more in the first or 8 meV in the second, and that gain is counted. One that runs out of steps may have up to 50 meV left. The size correction (after Kumagai and Oba) uses a static permittivity of 6.9 to 11.0 by axis.", "Each charge's spin was chosen at a k-point that splits degenerate levels, and in PBEsol unless another came close there, so a higher one may be the true one. Only the nearest neighbours are listed, so longer bonds may be left out.", "The remaining notes are on the crystal's structure and ground state.", "The gap in r²SCAN is typically 20 to 30% too narrow, by our tests."], "caution": "Some of these results are doubtful; see the notes after them.", "structure": {"cell": {"a": 4.871, "c": 5.461}, "sites": [["Sr", "1a", 0, 0, 0], ["As", "2d", "1/3", "2/3", 0.5], ["O", "6k", 0.3829, 0, 0.31]], "relaxed_in": "r²SCAN", "starting_structure": "a calculated one from the Materials Project"}, "values": {"host_band_gap_eV": 5.59, "stable_charges": null, "transition_levels": [{"charges": "+1/0", "above_valence_band_eV": null, "below_conduction_band_eV": null}, {"charges": "0/-1", "above_valence_band_eV": 1.24, "below_conduction_band_eV": 4.35}]}, "ground_state": {"method": "r²SCAN", "program": "our DFT code", "energy_above_hull_meV_per_atom": 0, "magnetic_order": "none"}, "notes_on_the_results": {"notes": ["VASP then ran HSE06 on three of the defect's structures and on the perfect cell, with the atoms held. Those are the states that were stable in r²SCAN or might become so, and the hybrid hasn't tested any other charge. The valence-band top is the perfect cell's highest level, moved by r²SCAN's step from its k-point to the true top, and the gap of 5.6 eV is HSE06's by our DFT code.", "The study in r²SCAN has these doubts. At a charge of +1 the second hole comes out 1.66 eV less deep than the first, but from plain r²SCAN, which tends to spread such carriers. So that charge may well lie lower, and its energy and levels aren't settled. By this method a hole also traps itself in the perfect crystal, by 0.89 eV, so no more than the rest of its depth binds it to the defect. The hybrid ran only on its structures, so a level beside a charge of +1 isn't settled here either.", "As the Fermi level rises through the gap, the defect's charge seems to go from +1 to 0, then −1. (+1/0) isn't settled, and came out 0.24 eV above the valence-band top and 5.35 eV below the conduction-band bottom. (0/−1) lies 1.24 eV above the valence-band top and 4.35 eV below the conduction-band bottom.", "Counting from the valence-band top, the study from r²SCAN's energies, in the same gap, has (+1/0) unsettled at 0.26 eV; (0/−1) at 1.92 eV. That study's energy at a charge of 0 isn't plain r²SCAN's, whose self-interaction tends to spread a carrier. The trapped hole's energy is taken from its orbital, as calculated in the same structure without that carrier. Not all of that study's levels are settled.", "At a charge of −1, it has 6 O at 1.79 Å, where As had 6 O at 1.84 Å. At a charge of 0, with one unpaired electron and 70% of the atoms' spin on one O, it has 6 O at 1.75 to 1.86 Å, where As had 6 O at 1.84 Å. At a charge of +1, with two unpaired electrons and 81% of the atoms' spin on five O, it has 6 O at 1.78 Å, where As had 6 O at 1.84 Å.", "At a charge of +1, HSE06 leaves a force of 0.7 eV/Å, net of any in the perfect cell, on an atom, so that state might gain up to some tenths of an eV by relaxing. With self-interaction taken out, the study in r²SCAN traps a hole 1.92 eV from the valence-band top, at a charge of 0. Methods can differ by half an eV or more on such a carrier, even on one structure.", "HSE06 often makes so wide a gap too narrow, by a few tenths of an eV or, in the widest, by over 2 eV, so levels may lie further from one edge or both than is given, and one just inside the true gap may be missed.", "Another form of this crystal is 1 meV per atom lower, so this one may be unstable to a distortion that this supercell can't hold."]}, "run_times": {"this_property": ["Our DFT code, r²SCAN single point (9 atoms, 96 k-points): 3 s on 4 vCPUs (AMD EPYC 9R45).", "Our DFT code, HSE06 single point with band energies (9 atoms, 4×4×4 k-mesh, bands at 5 k-points): 32 s on 16 vCPUs (Intel Xeon).", "Our DFT code, r²SCAN single point with band energies (9 atoms, 6×6×6 k-mesh, bands at 4 k-points): 6 s on 4 vCPUs (Intel Xeon).", "Our DFT code, r²SCAN DFPT Γ-point phonons, permittivity and Born charges with their ground state (9 atoms, 96 k-points, further k-points of its own for the field's response): 12 s on 16 vCPUs (AMD EPYC).", "pydefect, finite-size charge corrections, 26 runs: 2 to 4 s each on 4 vCPUs, summing to 59 s.", "Its runs, timed or not, include those on the perfect crystal, and the semilocal search for the defect's structures."]}}